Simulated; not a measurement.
{"formula": "Ba2WN3", "space_group": "P-1", "property": "refractive index and optical absorption", "method": {"name": "r²SCAN by independent particles, moved to HSE06's gap, without excitons, local fields, phonons or spin–orbit coupling", "program": "dft", "known_error": "In our tests on 54 crystals with direct gaps over 1.2 eV, it missed the refractive index measured below the gap by 3% on average, while Abbe numbers were about a quarter too high, and absorption near the edge was often only half the measured."}, "notes": ["If p, d or f levels of W form a band edge, spin–orbit coupling mixes them, which can brighten a weak or forbidden transition, though not one that parity forbids, and can shrink the spread between polarisations.", "The onsets share the error of HSE06's gap. In our tests on 150 semiconductors to which it gave 1 to 4 eV, HSE06 missed the measured gap by 0.3 eV on average, and was up to about 1 eV too narrow in ionic ones.", "Coordinates of k are in the reciprocal axes of the conventional cell."], "values": {"refractive_index_at_long_wavelengths": 2.58, "electronic_permittivity": 6.66, "refractive_index_at_589_nm": 2.76, "refractive_index_at_589_nm_by_polarisation": {"at 24° from a": 2.54, "nearly perpendicular to the ac plane": 2.76, "at 47° from c": 3.0}, "birefringence_at_long_wavelengths": 0.222, "birefringence_at_589_nm": 0.457, "abbe_number": null, "onset_of_direct_absorption_at_1_per_μm_eV": 1.42, "onset_above_band_gap_eV": 0.14, "onset_of_direct_absorption_at_10_per_μm_eV": 2.32, "direct_absorption_at_589_nm_per_μm": 8.7, "efficiency_of_an_ideal_solar_cell_0.5_μm_thick_by_direct_absorption_percent": 28.8}, "structure": {"cell": {"a": 6.198, "b": 6.434, "c": 7.248, "alpha": 72.55, "beta": 68, "gamma": 63.55}, "sites": [["Ba", "2i", 0.0787, 0.192, 0.1799], ["Ba", "2i", 0.3423, 0.57, 0.292], ["W", "2i", 0.3552, 0.0601, 0.6888], ["N", "2i", 0.1132, 0.3509, 0.75], ["N", "2i", 0.3178, 0.915, 0.496], ["N", "2i", 0.4099, 0.8373, 0.9103]], "relaxed_in": "r²SCAN", "starting_structure": "a guess, made by putting other elements into a known structure and scaling its cell"}, "ground_state": {"method": "r²SCAN", "program": "dft", "energy_above_hull_meV_per_atom": 1, "magnetic_order": "none"}, "notes_on_the_results": {"notes": ["Every transition is moved up by 0.51 eV, which makes the least direct gap 1.32 eV, as in HSE06. The band gap in HSE06 is 1.28 eV, and without phonons nothing is absorbed between the two.", "The transition across r²SCAN's least direct gap, at a point near k = (0.01, −0.32, 0.17), is weak: its Kane energy 2|p|²/m is 0.06 eV, as a mean over polarisations. No transition at that point up to 3.0 eV higher has a mean Kane energy of 1 eV.", "Some polarisation reaches 1 per μm at 1.34 eV, and at 1.89 eV all of them do, a spread of 0.55 eV. The first polarisation lies at 26° from c and the last at 42° from b, 72° apart.", "Up to 8 eV, the mean ε₂, smoothed, has a peak of 2.2 at 2.2 eV.", "Light of 589 nm lies above the direct gap, so the index there is the real part of a complex one, which we haven't tested and which can change fast with the wavelength. The mean index doesn't rise from 656 nm to 486, where it is 2.87 and 2.67, so it has no Abbe number.", "Sunlight (AM1.5G) offers 36.3 mA/cm² above the band gap of 1.28 eV, of which a film 500 nm thick on a mirror, with no reflection at its front, absorbs 31.9. With only the radiative loss of a perfect absorber with that gap, a film's efficiency would be 28.8%.", "The remaining notes are on the crystal's structure and ground state.", "At its size, the gap in r²SCAN is typically 20 to 40% too narrow, by our tests, and can be under half the real one."]}, "run_times": {"this_property": ["HSE06 single point with band energies (12 atoms, 80 k-points, bands at 8 k-points): 41 s on 16 vCPUs (AMD EPYC).", "r²SCAN single point with independent-particle optics, 2 runs (12 atoms, 168 k-points): 19 s (1 k-point for the optics, 48 empty bands) and 6.6 min (77 empty bands) on 16 vCPUs (AMD EPYC).", "Together these used 2.0 vCPU-hours."]}}